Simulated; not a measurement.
{"formula": "Ti8CO4", "space_group": "P-4m2", "property": "Bader charges", "method": {"name": "r²SCAN, with Bader's analysis of the density", "program": "our DFT code", "known_error": "In our tests on over 100 crystals, our DFT code's and VASP's mean charges of an element differed by 0.01 e in the median, and by about 0.3 e at most, in perchlorates, where our DFT code's match a calculation with all the electrons."}, "notes": ["Sites are numbered by element in the order of the structure's list, and are given only where an element's atoms differ by 0.05 e or more.", "A Bader charge is not an oxidation state: in a salt it's usually smaller, and in an alloy it also counts how the atoms share the space.", "Our own script averages the atoms' charges, and gives any maximum of the density on a bond between two like atoms of a non-metal or metalloid to those atoms.", "Electrons between the atoms, as in an electride, count as an atom's unless the density has a maximum there."], "structure": {"cell": {"a": 4.23, "c": 8.37}, "sites": [["Ti", "2e", 0, 0, 0.2499], ["Ti", "2f", 0.5, 0.5, 0.2564], ["Ti", "2g", 0, 0.5, 0.0033], ["Ti", "2g", 0, 0.5, 0.5003], ["C", "1a", 0, 0, 0], ["O", "1b", 0.5, 0.5, 0], ["O", "1c", 0.5, 0.5, 0.5], ["O", "2g", 0, 0.5, 0.2509]], "relaxed_in": "r²SCAN", "starting_structure": "a calculated one, made by putting other elements into a structure from the Materials Project or the Crystallography Open Database and relaxing it with the learned potential PET-OMat"}, "values": {"mean_charges_e": {"Ti": 1.04, "C": -2.19, "O": -1.53}, "charges_of_unlike_sites_e": {"Ti1": 0.98, "Ti2": 0.94, "Ti3": 1.5, "Ti4": 0.72, "O1": -1.5, "O2": -1.56, "O3": -1.52}, "mean_basin_volumes_Å3": {"Ti": 12.1, "C": 13.2, "O": 10.0}}, "ground_state": {"method": "r²SCAN", "program": "our DFT code", "energy_above_hull_meV_per_atom": 106, "magnetic_order": "none"}, "run_times": {"this_property": ["Our DFT code, r²SCAN single point with Bader charges (13 atoms, 576 k-points): 40 s on 4 vCPUs (AMD EPYC)."]}}